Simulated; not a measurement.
{"formula": "LaAu3Sc4O12", "space_group": "Im-3", "property": "lattice thermal conductivity", "of": {"temperature_K": 300}, "method": {"name": "the phonons' Boltzmann equation with three-phonon, four-phonon and isotope scattering, and wave-like tunnelling between branches, on forces from r²SCAN", "program": "The DFT code, phono3py 4.13 and FourPhonon 1.3, with our own scripts for the force constants", "known_error": "In our test of r²SCAN near 300 K on 44 crystals that are bonded in three dimensions, it lay typically 13% above single crystals' measured values and 50% above polycrystals', and one in ten was off by a factor of 2."}, "notes": ["The conductivity is a mean over directions, for the perfect lattice as it is at 0 K, whether or not that survives to this temperature.", "The force constants were fitted to the forces in 50 randomly displaced supercells, with Born charges found by perturbation theory with r²SCAN.", "The strongest bonds set the cubic forces' share, which says little of a loosely held atom.", "The carriers' medians are weighted by the heat that each mode carries, and that of the free path needn't be the product of the other two. These medians follow whichever modes still carry the heat, so more scattering can raise them.", "Branches are counted from the lowest at each wavevector.", "The phonons' mesh has 343 wavevectors, and a listed mode's share of the heat is that of all its equivalent wavevectors together. The modes nearest Γ also stand for the longer waves that the mesh misses, so their shares, and those of the lowest frequencies, depend on the mesh.", "Tunnelling between branches is in the conductivity, and is left out of the shares of the heat and of the medians.", "The crystal is taken as perfectly ordered, and any mixing of its elements on one kind of site, as in a solid solution, would usually lower the conductivity, and greatly if their masses differ widely.", "Wavevectors q are in the reciprocal axes of the conventional cell.", "The values leave out spin–orbit coupling.", "The remaining notes are on the crystal's structure and ground state.", "In our tests on compounds of Rh, Ir, Pd, Pt or Au with oxygen or a halogen, the gap in r²SCAN was typically 30 to 50% narrower than HSE06's, which may itself be too wide."], "values": {"conductivity_W_per_m_K": 16, "isotopically_pure_conductivity_W_per_m_K": 16, "conductivity_in_100_nm_grains_W_per_m_K": 7.6, "frequency_below_which_heat_is_carried_in_100_nm_grains_cm-1": {"50%": 86, "90%": 250}, "percent_of_heat_by_the_lowest_three_branches_in_100_nm_grains": 61, "lattice_thermal_diffusivity_mm2_per_s": 5.9, "isochoric_heat_capacity_MJ_per_m3_K": 2.67, "heat_carriers": {"median_free_path_nm": 110, "median_speed_km_per_s": 3.2, "median_lifetime_ps": 35, "percent_of_heat_capacity_that_carries_half_the_heat": 0.71}, "frequency_below_which_heat_is_carried_cm-1": {"50%": 62, "90%": 191}, "percent_of_heat_by_frequency_cm-1": {"0 to 50": 26, "50 to 75": 37, "75 to 100": 17, "100 to 125": 5, "125 to 150": 1, "150 to 175": 1, "175 to 200": 3, "200 to 225": 2, "225 to 250": 2, "over 250": 5}, "percent_of_heat_by_branch": {"1": 21, "2": 37, "3": 22, "4": 2, "5": 1, "6": 1, "7 to 60": 16}, "modes_that_carry_the_most_heat": [{"branch": 3, "at": "q = (1/7, 1/7, 0)", "equivalent_wavevectors": 12, "frequency_cm-1": 53, "speed_km_per_s": 5.8, "lifetime_ps": 60, "percent_of_heat": 14.3}, {"branch": 2, "at": "q = (1/7, 1/7, 0)", "equivalent_wavevectors": 12, "frequency_cm-1": 29, "speed_km_per_s": 3.4, "lifetime_ps": 150, "percent_of_heat": 11.5}, {"branch": 3, "at": "q = (2/7, 1/7, 1/7)", "equivalent_wavevectors": 24, "frequency_cm-1": 86, "speed_km_per_s": 4.4, "lifetime_ps": 23, "percent_of_heat": 4.8}, {"branch": 1, "at": "q = (1/7, 1/7, 0)", "equivalent_wavevectors": 12, "frequency_cm-1": 29, "speed_km_per_s": 3.2, "lifetime_ps": 59, "percent_of_heat": 4.4}, {"branch": 2, "at": "q = (2/7, 1/7, 1/7)", "equivalent_wavevectors": 24, "frequency_cm-1": 50, "speed_km_per_s": 3.2, "lifetime_ps": 40, "percent_of_heat": 4.2}, {"branch": 2, "at": "q = (2/7, 0, 0)", "equivalent_wavevectors": 6, "frequency_cm-1": 42, "speed_km_per_s": 3.4, "lifetime_ps": 120, "percent_of_heat": 4.0}, {"branch": 1, "at": "q = (2/7, 0, 0)", "equivalent_wavevectors": 6, "frequency_cm-1": 41, "speed_km_per_s": 3.2, "lifetime_ps": 110, "percent_of_heat": 3.4}, {"branch": 1, "at": "q = (2/7, 1/7, 1/7)", "equivalent_wavevectors": 24, "frequency_cm-1": 49, "speed_km_per_s": 2.9, "lifetime_ps": 36, "percent_of_heat": 3.1}], "heat_capacity_weighted_anharmonic_linewidth_percent_of_frequency": 1.1, "cubic_forces_at_classical_thermal_displacements_percent_of_harmonic": 15, "four_phonon_percent_of_heat_carrying_phonons_scattering": 5, "tunnelling_percent_of_conductivity": 3}, "structure": {"cell": {"a": 7.845}, "sites": [["La", "2a", 0, 0, 0], ["Au", "6b", 0, 0.5, 0.5], ["Sc", "8c", 0.25, 0.25, 0.25], ["O", "24g", 0, 0.1654, 0.3018]], "relaxed_in": "r²SCAN", "starting_structure": "a calculated one from the Alexandria database"}, "ground_state": {"method": "r²SCAN", "program": "dft", "energy_above_hull_meV_per_atom": 0, "magnetic_order": "none"}, "notes_on_the_results": {"notes": ["The conductivity would be 5% higher without four-phonon scattering, and 1% higher in the relaxation-time approximation.", "Our own correction for the longest sound waves, which phono3py's mesh samples poorly, gives 16% of the conductivity.", "The grains' walls are taken to scatter every phonon. The conductivity in grains includes 0.51 W/(m K) of tunnelling, which was calculated again with the walls' scattering added to the modes' widths.", "Tunnelling isn't calculated again for the mean values without four-phonon scattering and with one isotope of each element, but is held at 0.51 W/(m K).", "By the fitted force constants, the lowest optical mode at Γ is 91 cm⁻¹, with 44% of its kinetic energy on La and 38% on Au; and the lowest mode of the waves that double the cell, at N, is 78 cm⁻¹, moving the atoms mostly across the wavevector, with 48% of its kinetic energy on La, 34% on Au and 10% on Sc. A mode can be low because its atoms are heavy, so these shares needn't show which atom is held most loosely.", "A separate calculation of its harmonic spectrum, by frozen waves, found no imaginary mode at its own wavevectors."]}, "run_times": {"this_property": ["Drawing of randomly displaced supercells: 2 s on 4 vCPUs (AMD EPYC).", "r²SCAN single point, 46 runs: from 8 s (100 atoms, 2 k-points) to 28 s (100 atoms, 9 k-points) on 16 vCPUs, summing to 12 min.", "r²SCAN single point, 8 runs: from 20 s (60 atoms, 4 k-points) to 30 s (80 atoms, 2 k-points) on 4 vCPUs (AMD EPYC), summing to 3.3 min.", "r²SCAN DFPT permittivity and Born charges with their ground state (20 atoms, 4×4×4 k-mesh, further k-points of its own for the field's response): 13 s on 16 vCPUs (AMD EPYC).", "phono3py and FourPhonon, phonon Boltzmann transport with three-phonon scattering and randomly sampled four-phonon processes, after a fit of force constants to given forces (20 atoms, 343 three-phonon q-points): 2.0 min on 16 vCPUs (Intel Xeon).", "Together these used 3.9 vCPU-hours."]}}